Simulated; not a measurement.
{"formula": "TiP2", "space_group": "Pnma", "property": "orbital make-up of the electronic states", "method": {"name": "r²SCAN, with Löwdin's projections of the states", "program": "our DFT code", "known_error": "In our tests on 61 crystals, our DFT code and VASP agreed within 0.05 eV on a centre and 1 point on a share nine times in ten, but another choice of orbitals often changes a share by 10 to 60% of itself, and typically moves a centre by 0.1 eV, or by 0.3 for an early metal's d and 0.7 for a metal's p."}, "notes": ["Our DFT code projects the states on free atoms' orbitals, made orthogonal by Löwdin's method, and our own script averages over energy, so counts and shares are approximate.", "A shell's centre is the mean energy of the middle 80% of its filled states, over all its element's atoms, and its marks are the means around their 10% and 90% points. Its count includes its share of the bonds, so a formally empty shell has one too.", "Energies are from the Fermi level, and states are counted down to −17 eV. A shell may have gaps between its marks, so its centre is a mean and needn't be a level. Weight in a distant band can pull a mark far out, and the centre too.", "Densities of states are of both spins, and are converged to about 5%, except beside narrow peaks and in dips. Those at the Fermi level are averaged over about 0.1 eV, so beside a steep edge they take in its tail.", "The rest of the states lies in shells that aren't named, such as most elements' outer s, or in no orbital, as between the atoms. Most metals' empty p shells aren't projected on, so their neighbours' counts and shares take in part of that weight."], "structure": {"cell": {"a": 6.158, "b": 3.35, "c": 8.267}, "sites": [["Ti", "4c", 0.2328, 0.25, 0.166], ["P", "4c", 0.0883, 0.25, 0.8624], ["P", "4c", 0.1208, 0.25, 0.46]], "relaxed_in": "r²SCAN", "starting_structure": "a calculated one from the Materials Project"}, "values": {"filled_shells": {"Ti 3d": {"electrons_per_atom": 3.0, "centre_eV": -3.04, "lower_mark_eV": -8.1, "upper_mark_eV": -0.9}, "P 3p": {"electrons_per_atom": 3.5, "centre_eV": -4.68, "lower_mark_eV": -9.7, "upper_mark_eV": -1.9}}, "states_at_the_fermi_level_per_eV_per_atom": 0.2, "mean_states_per_eV_per_atom_in_ranges_from_the_fermi_level": {"−1.5 to 0 eV": 0.24, "−0.3 to 0 eV": 0.15, "0 to 0.3 eV": 0.28, "0 to 1.5 eV": 0.64}, "shares_at_the_fermi_level_percent": {"Ti 3d": 63, "P 3p": 25, "the rest": 12}, "states_at_the_fermi_level_per_eV_per_atom_of_its_element": {"Ti 3d": 0.37, "P 3p": 0.073}}, "ground_state": {"method": "r²SCAN", "program": "our DFT code", "energy_above_hull_meV_per_atom": 0, "magnetic_order": "none"}, "notes_on_the_results": {"notes": ["Within 1.5 eV of the Fermi level the density of states, per eV and atom and averaged over about 0.1 eV, is highest (1.01) at +1.15 eV. Within 1.5 eV of the Fermi level it is lowest (0.15) at −0.15 eV."]}, "run_times": {"this_property": ["Our DFT code, r²SCAN single point with density of states (12 atoms, 330 k-points, 1,760-point k-mesh for the density of states): 27 s on 16 vCPUs (Intel Xeon)."]}}